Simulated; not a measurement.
{"formula": "BaCdS2", "space_group": "Pnma", "property": "surface energy and band edges", "of": {"face": "(0 0 1)", "termination": "S, with Cd at 1.17 Å beneath it as cut"}, "method": {"name": "r²SCAN+rVV10 on a slab, with HSE06 for the band edges that are marked so", "program": "dft", "known_error": "In our tests on ten faces, ionisation energies were on average 0.4 eV off in HSE06 and 0.8 in r²SCAN, and up to 1.1 and 1.7 too low (MgO), and seven faces' affinities 0.3 and 0.4 eV off on average, and up to 0.9 and 1.2; the surface energy is untested."}, "notes": ["The cut breaks 13.2 Ba–S (3.27 Å) bonds per nm², besides 6.6 Cd–S (3.11 Å) contacts, for the two new faces together.", "The slab is bare and stoichiometric. A learned potential (PET-OMat) chose its cut and starting positions, from which r²SCAN+rVV10 relaxed it, with its middle held. A reconstruction may have been missed.", "The remaining notes are on the crystal's structure and ground state.", "The gap in r²SCAN+rVV10 is typically 20 to 30% too narrow, by our tests."], "caution": "Some of these results are doubtful; see the notes after them.", "values": {"surface_energy_J_per_m2": 0.71, "ionisation_energy_eV": 6.08, "electron_affinity_eV": 3.97, "ionisation_energy_hse06_eV": 6.44, "electron_affinity_hse06_eV": 3.79, "gap_at_face_eV": 2.11, "tensile_surface_stress_averaged_over_directions_N_per_m": -0.3, "outer_atoms_move_out_from_slab_middle_A": {"S": -0.1}}, "structure": {"cell": {"a": 7.245, "b": 4.188, "c": 13.873}, "sites": [["Ba", "4c", 0.1296, 0.25, 0.142], ["Cd", "4c", 0.3866, 0.25, 0.8915], ["S", "4c", 0.1113, 0.25, 0.7452], ["S", "4c", 0.233, 0.25, 0.4762]], "relaxed_in": "r²SCAN+rVV10", "starting_structure": "a calculated one from the Materials Project", "slab": {"atoms": 32, "thickness_A": 27.7, "surface_cell": {"a": 4.19, "b": 7.25, "gamma": 90.0}}}, "ground_state": {"method": "r²SCAN+rVV10", "program": "dft", "energy_above_hull_meV_per_atom": 12, "magnetic_order": "none"}, "notes_on_the_results": {"notes": ["The surface stress isn't converged with thickness: a thinner slab gives -0.5 N/m.", "The remaining notes are on the crystal's structure and ground state.", "The crystal's relaxation moved far from the starting structure.", "Learned potentials relaxed some other structures of this formula and put them higher, and DFT didn't calculate them, so one may still be lower."]}, "run_times": {"this_property": ["The learned potential PET-OMat, first guess at the structure, which DFT may not use (16 atoms): 9 s on 4 vCPUs (Intel Xeon).", "The learned potential PET-OMat, screening and relaxations of candidate slabs, 3 runs (at most 128 atoms): from 29 s (1 face) to 5.0 min (13 faces) on 16 vCPUs, summing to 7.0 min.", "r²SCAN+rVV10 relaxation in a fixed cell, 5 runs (cell with vacuum): from 15 s (16 atoms, 12 k-points, 8 steps) to 44 s (48 atoms, 8 k-points, 8 steps) on 16 vCPUs (AMD EPYC), summing to 2.2 min.", "r²SCAN+rVV10 single point, 5 runs (16 atoms): from 12 s (6 k-points, cell with vacuum) to 17 s (40 k-points) on 4 vCPUs (Intel Xeon), summing to 74 s.", "r²SCAN+rVV10 single point, 4 runs (cell with vacuum): from 12 s to 20 s (both of those: 32 atoms, 10 k-points) on 16 vCPUs, summing to 66 s.", "r²SCAN+rVV10 single point with band energies, 2 runs (cell with vacuum): 36 s (32 atoms, 15 k-points, bands at 26 k-points) and 49 s (48 atoms, 10 k-points, bands at 21 k-points) on 16 vCPUs (AMD EPYC).", "r²SCAN+rVV10 single point with band energies, 2 runs (16 atoms, bands at 1 k-point): 13 s (20 k-points) and 15 s (30 k-points) on 4 vCPUs (Intel Xeon).", "HSE06 single point, 2 runs (16 atoms): 17 s (30 k-points) and 19 s (6 k-points, cell with vacuum) on 16 vCPUs (AMD EPYC).", "Together these used 3.4 vCPU-hours.", "These runs were for 3 cuts of its faces together."]}}